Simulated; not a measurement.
{"formula": "Ta2WTe4Se2", "space_group": "P3m1", "property": "magnetic ground state among collinear orders", "method": {"name": "r²SCAN+rVV10", "program": "dft", "known_error": "On metals with no moment on V to Ni or in an f shell in our tests, it told rightly whether a magnet has a net moment or is an antiferromagnet in 4 of 7, gave moments to 7 of 18 that have no magnetic order, and made weak magnets' moments several times too large. Its competing phases and elements may have used any of our builds. Put on one zero, their energies agreed within 0.13 meV per atom in nine of ten, but about one magnetic run in fifty ended in another state."}, "notes": ["The moments are spins alone, and a site's is that within a sphere whose radius is about 0.4 of its atom's shortest bond.", "A label such as Ta1 counts that element's sites, in the structure's order.", "The values with spin–orbit coupling rest on a further run, with no atom moved and the spins started along c. All the others leave it out.", "The polarisation is averaged over about 0.1 eV.", "The magnetic orders were compared without spin–orbit coupling, which is strong on Ta, and can change which is lowest.", "r²SCAN+rVV10 can give a metal moments that are too large, or that the real one lacks, and can choose the wrong order."], "caution": "Some of these results are doubtful; see the notes after them.", "structure": {"cell": {"a": 3.54, "c": 21.415}, "sites": [["Ta", "1a", 0, 0, 0], ["Ta", "1b", "1/3", "2/3", 0.3352], ["W", "1a", 0, 0, 0.6524], ["Te", "1a", 0, 0, 0.2478], ["Te", "1a", 0, 0, 0.4229], ["Te", "1b", "1/3", "2/3", 0.0874], ["Te", "1b", "1/3", "2/3", 0.9123], ["Se", "1b", "1/3", "2/3", 0.5782], ["Se", "1b", "1/3", "2/3", 0.7266]], "relaxed_in": "r²SCAN+rVV10", "starting_structure": "a calculated one from the Alexandria database"}, "values": {"magnetic_order": "ferrimagnetic", "kind_of_order_is_decided_in_this_method": false, "net_moment_μB_per_formula_unit": 0.01, "magnetisation_T": 0.001, "site_moments_μB": {"Ta1": 0.42, "Ta2": -0.41}, "spin_polarisation_at_fermi_level_percent": 4, "with_spin_orbit": {"sizes_of_spin_moments_μB": {"Ta": 0.24}}, "without_it_on_the_same_k_points": {"sizes_of_spin_moments_μB": {"Ta": 0.39}}, "list_of_orders": [{"order": "spins opposed in none of the Ta1–Ta1 pairs at 6.14 Å, none of the Ta1–Ta2 pairs at 7.44 Å and all at 14.37 Å", "energy_meV_per_magnetic_atom": 0.0}, {"order": "parallel spins", "energy_meV_per_magnetic_atom": 0}, {"order": "spins opposed in all of the Ta1–Ta1 pairs at 6.14 Å, all of the Ta1–Ta2 pairs at 7.44 Å and none at 14.37 Å (0.4 μB on only half of the Ta)", "energy_meV_per_magnetic_atom": 1.3}, {"order": "the ground state's order (spins opposed in none of the Ta1–Ta1 pairs at 6.14 Å, all of the Ta1–Ta2 pairs at 7.44 Å and all at 14.37 Å)", "energy_meV_per_magnetic_atom": 1.6}]}, "ground_state": {"method": "r²SCAN+rVV10", "program": "dft", "energy_above_hull_meV_per_atom": 105}, "notes_on_the_results": {"notes": ["By their coarse meshes of k-points, the list's energies can be several meV off.", "The magnetic order is undecided, since the lowest states are too close to rank with confidence. One of them has a net moment of 1.6 μB per formula unit, and the values are for another. Its opposed Ta moments are equal, as in an antiferromagnet, and it counts as ferrimagnetic only because no symmetry relates their sites. Spins are parallel out to 7.08 Å, and opposed in all of the Ta1–Ta2 pairs at 7.46 Å and in all at 8.26 Å.", "This is the lowest state found from 12 collinear starts. The list's distances and energies, per Ta, are from rougher runs with fewer k-points, on the structure relaxed from parallel spins. With the two compared states relaxed and with the full k-points, this state lies 1.4 meV per Ta below parallel spins. The order that is lowest in the list ends 1.3 meV per Ta above this one. The list leaves out further states, from +1.6 up.", "Spin–orbit coupling takes the ground state's density of states at the Fermi level from 0.28 to 0.53 per eV per atom. So large a change may come from a sharp peak, and is then unreliable."]}}